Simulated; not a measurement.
{"material": "amorphous Ti₀.₆Ca₀.₄O₁.₆ on monolayer WSe₂", "family": "amorphous insulators on monolayer channels", "design": {"channel": "WSe2", "host": "Ti", "guest": "Ca", "share": 0.4, "nitrogen": 0}, "what": "one periodic stack of amorphous Ti₀.₆Ca₀.₄O₁.₆ and monolayer WSe₂, with two interfaces", "formula": "Ca20Ti30W12H8O84Se24", "method": "A stack is periodic, with one perfect trigonal prismatic sheet of 12 formula units between the two faces of a film of the insulator. The film was melted and quenched alone by the learned potential PET-MAD, with every mass set to 25 u, and four hydrogens on each face, which extra anions balance (two H₂O in an oxide). Restraints kept it within 21 Å, the anions apart, and each hydrogen on an anion near its face. That potential, with D3's dispersion, laid the sheet on the film and set the stack's height. Then r²SCAN+rVV10 relaxed its atoms for up to about eight steps at Γ, and r²SCAN at one other k-point lined up the sheet and the film's middle by the potentials at their atoms. The insulator's edges are medians over 6 cells of the glass alone, which PET-MAD quenched and r²SCAN relaxed. They are from PBE0 with 1/ε∞ of exact exchange, in one snapshot of PET-MAD's zero-point and 300 K vibrations. The sheet is cut from the 2H crystal, as r²SCAN+rVV10 relaxes that. Its edges are the free sheet's in HSE06, each moved as spin–orbit coupling moves r²SCAN's. The code is our DFT code, but for the crystal, the spin–orbit shifts and the glass's ε∞, which are VASP's.", "check_against_measurements": {"summary": "This method failed its check, against 20 barriers for holes by photoemission on MoS₂ and WS₂ of one or more layers. A change of insulator was 1.31 eV off (root mean square), where 0.5 was allowed and predicting no change gives 1.28. The values were 1.0 eV off, and the worst, one each of TiO₂ and ZnO, 2.5 eV. Three changes of channel on silica were 0.95 eV off, against 0.57. Six conduction edges by internal photoemission were from 0.4 eV too low to 1.4 eV too high. These figures are from before hydrogen was tethered to the anions in the melt. The channel's gap, which the barrier for electrons subtracts, is unchecked, as are the density, the permittivity and the bonds.", "properties": {}}, "caveats": ["The barriers rest on the dipoles of the film's faces, which the potential and the assumed amount of hydrogen set, and the standard errors leave that out. The potential feels no long-range field, and nothing keeps a film unpolarised. So a stack's barriers are for the film's middle, between faces whose own can differ by 2 eV. An insulator that is grown on a sheet may meet it quite differently, and its screening of the sheet's gap isn't included.", "A stack has a gap if r²SCAN gives it over 0.3 eV at its one k-point. The others are averaged in, and the mean is unsound if they are the majority.", "By our own rule, a cell is partly crystallised if its cations' strongest Bragg peak is over half a perfect crystal's. Glassy ones have 0.15 to 0.4 of it, and some lie between.", "The hybrid's gaps of these glasses can miss those of real films by about 2 eV either way. Silica's is 9.9 eV against a measured 8.9 (Afanas'ev and Stesmans, 2000).", "The quick quench leaves defects in some films, such as molecules of water, or silicon with under four anions."], "this_stack": {"electron_barrier_ev": 1.166, "hole_barrier_ev": 2.559, "r2scan_gap_at_one_k_point_ev": 2.139}, "mean_of_all_stacks": {"electron_barrier_ev": 1.178, "hole_barrier_ev": 2.547, "percent_with_a_gap": 100.0}, "partly_crystallised": false, "strongest_bragg_peak_of_the_cations": 0.329, "closest_pair_across_without_hydrogen": {"atoms": "Se–O", "angstrom": 2.89}, "hydrogens_on_no_anion": 0, "quench_ps": 15.0, "structure_from_learned_potential": {"lattice_angstrom": [[11.424, 0.0, 0.0], [-5.712, 9.894, 0.0], [0.0, 0.0, 24.86]], "sites_fractional": [["W", 0.152, 0.6276, 0.0665], ["Se", 0.8188, 0.2922, 0.0007], ["Se", 0.8174, 0.2944, 0.1341], ["W", 0.3178, 0.9618, 0.0678], ["Se", 0.9851, 0.6287, 0.9999], ["Se", 0.9823, 0.6257, 0.1316], ["W", 0.1522, 0.1282, 0.0682], ["Se", 0.8181, 0.7963, 0.0013], ["Se", 0.8189, 0.7947, 0.1348], ["W", 0.3194, 0.4628, 0.0677], ["Se", 0.9857, 0.127, 0.0022], ["Se", 0.9854, 0.128, 0.1355], ["W", 0.4849, 0.7949, 0.0682], ["Se", 0.1513, 0.4597, 0.0004], ["Se", 0.1515, 0.4618, 0.1342], ["W", 0.4857, 0.2957, 0.0672], ["Se", 0.1525, 0.9628, 0.0009], ["Se", 0.1512, 0.9616, 0.1347], ["W", 0.6516, 0.6288, 0.0674], ["Se", 0.3183, 0.295, 0.001], ["Se", 0.3189, 0.296, 0.1341], ["W", 0.8183, 0.9618, 0.0687], ["Se", 0.485, 0.6291, 0.0008], ["Se", 0.4858, 0.6287, 0.1348], ["W", 0.6512, 0.1275, 0.0679], ["Se", 0.3194, 0.7959, 0.0007], ["Se", 0.3161, 0.7938, 0.1343], ["W", 0.8169, 0.459, 0.0659], ["Se", 0.4853, 0.1281, 0.0008], ["Se", 0.4845, 0.1291, 0.1345], ["W", 0.9855, 0.7965, 0.0674], ["Se", 0.6509, 0.4617, 0.9997], ["Se", 0.6538, 0.4626, 0.1332], ["W", 0.9847, 0.2936, 0.0681], ["Se", 0.6523, 0.9616, 0.0014], ["Se", 0.651, 0.9615, 0.1354], ["O", 0.7929, 0.2945, 0.6691], ["Ti", 0.7451, 0.3609, 0.8099], ["O", 0.8052, 0.3595, 0.3563], ["O", 0.2131, 0.8194, 0.5179], ["Ti", 0.4913, 0.0544, 0.4676], ["Ti", 0.3533, 0.2592, 0.4934], ["O", 0.429, 0.7733, 0.7941], ["O", 0.2549, 0.1918, 0.2897], ["O", 0.6776, 0.5822, 0.371], ["O", 0.4428, 0.3016, 0.6726], ["O", 0.0407, 0.3543, 0.3422], ["O", 0.7231, 0.2835, 0.8784], ["Ti", 0.0284, 0.7069, 0.4914], ["O", 0.1165, 0.1067, 0.6557], ["O", 0.7775, 0.2075, 0.5546], ["O", 0.6531, 0.9767, 0.8581], ["O", 0.4321, 0.8899, 0.4353], ["O", 0.5006, 0.3393, 0.2445], ["Ti", 0.6612, 0.7925, 0.6891], ["Ti", 0.8945, 0.2748, 0.609], ["O", 0.469, 0.5476, 0.2849], ["O", 0.9959, 0.9626, 0.2793], ["O", 0.0989, 0.5818, 0.4858], ["Ca", 0.7113, 0.4137, 0.2818], ["Ti", 0.8149, 0.4641, 0.6871], ["Ti", 0.3491, 0.5986, 0.3342], ["Ca", 0.771, 0.4207, 0.5423], ["Ti", 0.3892, 0.3446, 0.3092], ["O", 0.1663, 0.343, 0.8123], ["Ca", 0.0909, 0.9466, 0.8119], ["O", 0.9028, 0.3986, 0.2522], ["Ti", 0.6412, 0.5681, 0.7884], ["O", 0.3817, 0.6577, 0.4865], ["Ti", 0.1319, 0.2848, 0.3941], ["Ti", 0.3026, 0.9865, 0.5547], ["O", 0.1611, 0.6528, 0.7837], ["O", 0.2749, 0.5844, 0.5934], ["O", 0.805, 0.2225, 0.7952], ["Ca", 0.6422, 0.3659, 0.4112], ["O", 0.496, 0.2959, 0.3433], ["O", 0.4761, 0.5225, 0.6166], ["O", 0.8623, 0.568, 0.4503], ["Ca", 0.4031, 0.1001, 0.2778], ["Ti", 0.2783, 0.7185, 0.4616], ["Ti", 0.195, 0.7621, 0.3505], ["O", 0.5118, 0.7257, 0.3548], ["O", 0.6524, 0.717, 0.8221], ["Ti", 0.7753, 0.1596, 0.8626], ["O", 0.2629, 0.9157, 0.6186], ["O", 0.7303, 0.6954, 0.5621], ["O", 0.7159, 0.4886, 0.6253], ["Ca", 0.2935, 0.0545, 0.6874], ["Ca", 0.5178, 0.5691, 0.5253], ["Ca", 0.6095, 0.9598, 0.3092], ["O", 0.2461, 0.2343, 0.4332], ["O", 0.0238, 0.6638, 0.3239], ["O", 0.2921, 0.1434, 0.5575], ["Ca", 0.5835, 0.8122, 0.4372], ["O", 0.2699, 0.6752, 0.293], ["O", 0.4625, 0.4346, 0.7936], ["O", 0.9712, 0.4459, 0.5894], ["Ti", 0.4336, 0.2606, 0.7977], ["O", 0.6555, 0.1854, 0.4503], ["O", 0.2972, 0.4194, 0.3571], ["O", 0.6505, 0.1817, 0.2801], ["O", 0.4226, 0.2096, 0.8687], ["O", 0.9333, 0.7259, 0.7911], ["O", 0.7229, 0.8406, 0.2967], ["Ti", 0.839, 0.8648, 0.519], ["O", 0.0323, 0.1077, 0.3754], ["O", 0.2534, 0.9328, 0.3352], ["Ca", 0.13, 0.2257, 0.7314], ["O", 0.7059, 0.4922, 0.8339], ["O", 0.452, 0.9386, 0.2512], ["O", 0.0525, 0.2606, 0.5943], ["Ti", 0.6419, 0.6637, 0.3112], ["O", 0.4799, 0.0253, 0.5422], ["Ca", 0.0833, 0.5971, 0.2412], ["Ca", 0.2916, 0.5424, 0.7748], ["O", 0.7967, 0.7615, 0.6713], ["Ti", 0.0664, 0.1947, 0.8498], ["O", 0.0506, 0.7752, 0.2313], ["O", 0.9836, 0.8037, 0.8881], ["O", 0.1363, 0.7724, 0.4196], ["O", 0.3135, 0.3766, 0.5264], ["Ti", 0.6061, 0.8452, 0.8083], ["O", 0.689, 0.5015, 0.725], ["Ti", 0.3691, 0.6004, 0.6505], ["O", 0.9531, 0.8875, 0.5871], ["Ca", 0.6654, 0.1127, 0.7262], ["O", 0.585, 0.2496, 0.775], ["O", 0.5383, 0.375, 0.4917], ["O", 0.952, 0.0511, 0.5261], ["O", 0.5508, 0.7902, 0.6381], ["O", 0.7768, 0.6455, 0.2712], ["O", 0.934, 0.1991, 0.8921], ["O", 0.0446, 0.3184, 0.4475], ["O", 0.8318, 0.0592, 0.6354], ["O", 0.2482, 0.6361, 0.3916], ["O", 0.3035, 0.7013, 0.6905], ["O", 0.2661, 0.442, 0.6897], ["Ca", 0.631, 0.976, 0.583], ["O", 0.9512, 0.6568, 0.5586], ["Ti", 0.8772, 0.2892, 0.308], ["Ti", 0.9834, 0.07, 0.6056], ["O", 0.1743, 0.856, 0.7383], ["O", 0.7589, 0.9819, 0.3922], ["Ti", 0.3198, 0.816, 0.744], ["O", 0.8824, 0.4708, 0.7581], ["O", 0.7014, 0.91, 0.5135], ["O", 0.9948, 0.0759, 0.7969], ["O", 0.1568, 0.116, 0.8841], ["O", 0.7129, 0.7243, 0.4613], ["Ti", 0.8726, 0.9901, 0.3387], ["O", 0.8448, 0.1091, 0.298], ["Ca", 0.8356, 0.1294, 0.4704], ["Ti", 0.8522, 0.711, 0.6099], ["O", 0.353, 0.0864, 0.4635], ["O", 0.5479, 0.6231, 0.7167], ["Ti", 0.562, 0.4725, 0.6666], ["Ca", 0.1489, 0.4323, 0.5274], ["Ca", 0.151, 0.9972, 0.4057], ["O", 0.9673, 0.8322, 0.4738], ["O", 0.442, 0.983, 0.7224], ["Ti", 0.8214, 0.6978, 0.4174], ["Ti", 0.9579, 0.7778, 0.285], ["O", 0.6838, 0.9189, 0.7427], ["O", 0.9649, 0.6299, 0.6749], ["Ca", 0.1411, 0.6759, 0.6119], ["Ca", 0.0008, 0.485, 0.4031], ["O", 0.2757, 0.1475, 0.7688], ["Ti", 0.0263, 0.6728, 0.7536], ["O", 0.9133, 0.8264, 0.3657], ["Ca", 0.2796, 0.3054, 0.6134], ["H", 0.0875, 0.0418, 0.2764], ["H", 0.6548, 0.1564, 0.2433], ["H", 0.475, 0.3636, 0.2113], ["H", 0.3809, 0.8453, 0.2489], ["H", 0.5068, 0.2335, 0.8868], ["H", 0.9244, 0.8089, 0.9144], ["H", 0.9269, 0.7359, 0.861], ["H", 0.2535, 0.1583, 0.8907]]}, "structure_after_r2scan": {"lattice_angstrom": [[11.424, 0.0, 0.0], [-5.712, 9.894, 0.0], [0.0, 0.0, 24.86]], "sites_fractional": [["W", 0.138, 0.5955, 0.0662], ["Se", 0.8046, 0.259, 0.9997], ["Se", 0.8041, 0.262, 0.1339], ["W", 0.3043, 0.9301, 0.0674], ["Se", 0.972, 0.597, 0.9987], ["Se", 0.9685, 0.5942, 0.1315], ["W", 0.1385, 0.0963, 0.0673], ["Se", 0.8044, 0.7643, 0.0008], ["Se", 0.806, 0.7628, 0.1346], ["W", 0.3055, 0.431, 0.0673], ["Se", 0.9714, 0.0946, 0.0005], ["Se", 0.9721, 0.0963, 0.1353], ["W", 0.4718, 0.7626, 0.0679], ["Se", 0.1378, 0.4281, 0.9997], ["Se", 0.1377, 0.4296, 0.1344], ["W", 0.4724, 0.2639, 0.0666], ["Se", 0.1401, 0.9316, 0.9996], ["Se", 0.1384, 0.9309, 0.1344], ["W", 0.6384, 0.5962, 0.0669], ["Se", 0.305, 0.2641, 0.0002], ["Se", 0.3052, 0.2635, 0.1339], ["W", 0.8048, 0.9301, 0.0682], ["Se", 0.4716, 0.597, 0.0], ["Se", 0.4728, 0.5962, 0.135], ["W", 0.6375, 0.0949, 0.0675], ["Se", 0.3059, 0.7636, 0.0001], ["Se", 0.3033, 0.7623, 0.1344], ["W", 0.8043, 0.4271, 0.0652], ["Se", 0.4716, 0.096, 1.0], ["Se", 0.4712, 0.0976, 0.1343], ["W", 0.9731, 0.7649, 0.0667], ["Se", 0.6378, 0.4297, 0.9987], ["Se", 0.6416, 0.4303, 0.1329], ["W", 0.9712, 0.2615, 0.0673], ["Se", 0.6381, 0.9286, 0.0005], ["Se", 0.638, 0.9295, 0.1355], ["O", 0.796, 0.3035, 0.6694], ["Ti", 0.7514, 0.3734, 0.8094], ["O", 0.8069, 0.3657, 0.3555], ["O", 0.2169, 0.8281, 0.5178], ["Ti", 0.4929, 0.0613, 0.4671], ["Ti", 0.3558, 0.2684, 0.4927], ["O", 0.4362, 0.7876, 0.7942], ["O", 0.2532, 0.1941, 0.2942], ["O", 0.6742, 0.5883, 0.3735], ["O", 0.4478, 0.3099, 0.6711], ["O", 0.0425, 0.3607, 0.3412], ["O", 0.7319, 0.2994, 0.8778], ["Ti", 0.033, 0.7178, 0.4905], ["O", 0.1225, 0.1198, 0.6559], ["O", 0.7837, 0.2197, 0.5543], ["O", 0.662, 0.9922, 0.858], ["O", 0.4342, 0.8972, 0.4345], ["O", 0.4956, 0.339, 0.2456], ["Ti", 0.6671, 0.8024, 0.69], ["Ti", 0.8989, 0.2839, 0.6093], ["O", 0.4681, 0.5505, 0.2862], ["O", 0.9988, 0.9642, 0.2805], ["O", 0.1015, 0.5894, 0.4862], ["Ca", 0.7097, 0.4153, 0.2797], ["Ti", 0.8223, 0.4753, 0.6863], ["Ti", 0.3501, 0.6029, 0.3342], ["Ca", 0.7828, 0.4344, 0.5423], ["Ti", 0.3895, 0.3483, 0.3114], ["O", 0.1759, 0.3547, 0.8126], ["Ca", 0.0965, 0.9569, 0.8127], ["O", 0.9008, 0.4014, 0.2513], ["Ti", 0.6393, 0.5764, 0.7872], ["O", 0.3847, 0.6664, 0.487], ["Ti", 0.1311, 0.2899, 0.3936], ["Ti", 0.306, 0.9964, 0.5543], ["O", 0.1688, 0.6622, 0.7821], ["O", 0.2777, 0.5891, 0.594], ["O", 0.8135, 0.2358, 0.7951], ["Ca", 0.6459, 0.3728, 0.4112], ["O", 0.4982, 0.2998, 0.3443], ["O", 0.4823, 0.533, 0.6167], ["O", 0.8645, 0.575, 0.4507], ["Ca", 0.4039, 0.1045, 0.2795], ["Ti", 0.2801, 0.7252, 0.4615], ["Ti", 0.1967, 0.7666, 0.35], ["O", 0.5126, 0.7315, 0.3551], ["O", 0.6531, 0.7253, 0.8223], ["Ti", 0.7847, 0.1754, 0.8628], ["O", 0.2657, 0.9251, 0.618], ["O", 0.7366, 0.706, 0.5631], ["O", 0.722, 0.4979, 0.6246], ["Ca", 0.3011, 0.0656, 0.6868], ["Ca", 0.5235, 0.578, 0.5252], ["Ca", 0.6099, 0.9615, 0.3093], ["O", 0.2457, 0.2406, 0.4332], ["O", 0.025, 0.6669, 0.3243], ["O", 0.2965, 0.1536, 0.557], ["Ca", 0.5847, 0.8191, 0.4375], ["O", 0.2705, 0.6796, 0.2934], ["O", 0.4631, 0.4421, 0.793], ["O", 0.9759, 0.4568, 0.5918], ["Ti", 0.4413, 0.2705, 0.7992], ["O", 0.6575, 0.1909, 0.4498], ["O", 0.2985, 0.4253, 0.3586], ["O", 0.6514, 0.1844, 0.2811], ["O", 0.4312, 0.2225, 0.8705], ["O", 0.9445, 0.7372, 0.7912], ["O", 0.7249, 0.8447, 0.2965], ["Ti", 0.8415, 0.873, 0.5198], ["O", 0.0312, 0.1119, 0.3761], ["O", 0.2503, 0.9362, 0.3343], ["Ca", 0.1422, 0.2388, 0.7323], ["O", 0.7078, 0.5022, 0.8321], ["O", 0.4504, 0.9418, 0.2525], ["O", 0.0574, 0.2712, 0.5935], ["Ti", 0.6417, 0.6679, 0.3121], ["O", 0.483, 0.0329, 0.5419], ["Ca", 0.084, 0.5977, 0.241], ["Ca", 0.3002, 0.5552, 0.7759], ["O", 0.8031, 0.7725, 0.6721], ["Ti", 0.0749, 0.207, 0.8504], ["O", 0.04, 0.7663, 0.2302], ["O", 0.9772, 0.8159, 0.8879], ["O", 0.1383, 0.7793, 0.4197], ["O", 0.3186, 0.387, 0.5263], ["Ti", 0.6127, 0.858, 0.8093], ["O", 0.693, 0.5103, 0.7243], ["Ti", 0.375, 0.6102, 0.6506], ["O", 0.9597, 0.8994, 0.588], ["Ca", 0.6735, 0.1227, 0.7262], ["O", 0.5902, 0.2581, 0.7752], ["O", 0.5401, 0.3839, 0.4905], ["O", 0.956, 0.0601, 0.5266], ["O", 0.5582, 0.8002, 0.6383], ["O", 0.7746, 0.645, 0.274], ["O", 0.9433, 0.2141, 0.8921], ["O", 0.0446, 0.3251, 0.4471], ["O", 0.8366, 0.0726, 0.6355], ["O", 0.2494, 0.6415, 0.392], ["O", 0.3116, 0.7139, 0.6893], ["O", 0.2736, 0.4533, 0.6907], ["Ca", 0.6338, 0.9863, 0.5836], ["O", 0.9568, 0.6675, 0.5586], ["Ti", 0.8769, 0.2934, 0.3074], ["Ti", 0.9883, 0.0818, 0.6059], ["O", 0.183, 0.8678, 0.7375], ["O", 0.7587, 0.9857, 0.3918], ["Ti", 0.3276, 0.8281, 0.743], ["O", 0.889, 0.4822, 0.7569], ["O", 0.7034, 0.9191, 0.5142], ["O", 0.0033, 0.0892, 0.7972], ["O", 0.1642, 0.1262, 0.8838], ["O", 0.7142, 0.7326, 0.4631], ["Ti", 0.8732, 0.995, 0.3382], ["O", 0.8452, 0.1129, 0.2976], ["Ca", 0.8373, 0.1359, 0.4698], ["Ti", 0.8616, 0.7241, 0.6105], ["O", 0.3553, 0.0943, 0.4629], ["O", 0.5544, 0.6327, 0.717], ["Ti", 0.5687, 0.4805, 0.6654], ["Ca", 0.1531, 0.4401, 0.5263], ["Ca", 0.1524, 0.0042, 0.4046], ["O", 0.9692, 0.8406, 0.4746], ["O", 0.4501, 0.9942, 0.7203], ["Ti", 0.8208, 0.7034, 0.4183], ["Ti", 0.957, 0.7778, 0.2854], ["O", 0.6904, 0.9294, 0.7436], ["O", 0.9712, 0.6437, 0.6739], ["Ca", 0.1466, 0.6856, 0.6107], ["Ca", 0.0021, 0.4907, 0.4029], ["O", 0.2851, 0.1562, 0.7692], ["Ti", 0.0351, 0.6844, 0.7524], ["O", 0.9139, 0.8297, 0.3669], ["Ca", 0.2844, 0.3169, 0.6129], ["H", 0.089, 0.0451, 0.2779], ["H", 0.653, 0.1559, 0.2445], ["H", 0.4689, 0.3648, 0.213], ["H", 0.3804, 0.8486, 0.2493], ["H", 0.5153, 0.2481, 0.8892], ["H", 0.9156, 0.8202, 0.9133], ["H", 0.9221, 0.7445, 0.8619], ["H", 0.2604, 0.1669, 0.8917]]}, "definitions": "The barrier for holes is the channel's valence edge less the insulator's, and that for electrons is the insulator's conduction edge less the channel's. By our own rule, the glass's valence edge passes over one filled level for every 20 anions, which in oxides usually puts it 0.2 to 0.7 eV under the highest, and with nitrogen can put it further. Its conduction edge passes over up to as many empty levels that are spread over fewer than ten atoms.", "run_times": ["r²SCAN and HSE06 on the channel in our DFT code, 2 runs (3 to 12 atoms): 24 to 45 s each on 16 vCPUs (AMD EPYC, Intel Xeon).", "melt, quench and vibrations of the glass with PET-MAD, 6 runs (104 atoms): 1,650 to 1,858 s each on 4 vCPUs (AMD EPYC).", "r²SCAN relaxation of the glass in our DFT code, 6 runs (104 atoms): 216 to 1,390 s each on 16 vCPUs (AMD EPYC, Intel Xeon).", "levels of the glass in our DFT code, once with HSE06 and twice with dielectric-dependent PBE0, 6 runs (104 atoms): 281 to 527 s each on 16 vCPUs (AMD EPYC, Intel Xeon).", "melt and quench of the film with PET-MAD, 16 runs (142 atoms): 1,912 to 2,545 s each on 4 vCPUs (AMD EPYC).", "relaxation of the sheet on the film with PET-MAD and D3, 16 runs (178 atoms): 501 to 804 s each on 4 vCPUs (AMD EPYC).", "r²SCAN+rVV10 relaxation of the stack in our DFT code, 16 runs (178 atoms): 92 to 715 s each on 16 vCPUs (AMD EPYC, Intel Xeon)."]}